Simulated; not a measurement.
{"formula": "CaCu4Au8", "space_group": "I4/mmm", "property": "optical response and colour of a metal", "method": {"name": "r²SCAN", "program": "dft", "known_error": "In our tests on 21 metals, its reflectance near 633 nm missed the measured one by 4 percentage points in the median, but by 19 to 28 in copper, TiN and AuAl₂, and in an earlier test by 38 in VN."}, "notes": ["The spectrum is that of independent particles, without local fields or spin–orbit coupling. The free electrons' damping isn't calculated, but taken as 0.1 eV. The transitions between bands are smeared by 0.1 eV, and their lifetimes, which would smooth peaks and dips, are left out.", "A reflectance is a flat surface's at normal incidence, and the colour is that of its mirror reflection in daylight. They and ε are means over polarisations. The film is free-standing and has that mean ε, and the sunlight is AM1.5G. The sphere is far smaller than the wavelength, and a value for a range is a mean over photon energy.", "r²SCAN puts the filled d bands of Cu and Au too high, so any transitions from them begin too low, in a true metal by some tenths of an eV.", "The lowest plasmon is taken as the first energy at which ε₁ rises through zero with an ε₂ under 2, or under 5 if that zero is sharp."], "structure": {"cell": {"a": 9.066, "c": 5.281}, "sites": [["Ca", "2a", 0, 0, 0], ["Cu", "8f", 0.25, 0.25, 0.25], ["Au", "8i", 0.3369, 0, 0], ["Au", "8j", 0.279, 0.5, 0]], "relaxed_in": "r²SCAN", "starting_structure": "a calculated one from the Open Quantum Materials Database"}, "values": {"unscreened_plasma_energy_of_free_electrons_eV": 5.45, "least_unscreened_plasma_energy_over_polarisations_eV": 4.84, "polarisation_of_plasmon_and_onset": "across c", "lowest_plasmon_eV": null, "interband_onset_eV": null, "reflectance_percent": {"450 nm": 52, "550 nm": 61, "633 nm": 73, "650 nm": 75}, "permittivity_at_633_nm": {"ε1": -12, "ε2": 9.5}, "interband_ε2": {"0.5 eV": 118, "0.75 eV": 85, "1 eV": 48, "1.25 eV": 25, "1.5 eV": 16, "2 eV": 8.9, "3 eV": 8.7, "5 eV": 4.6}, "plasmonic_quality_−ε1/ε2_at_633_nm": 1.3, "colour_CIELAB": {"L*": 83, "a*": 5, "b*": 10, "C*": 11}, "sunlight_absorbed_by_an_opaque_piece_percent": 27, "daylight_through_a_10_nm_film_percent": 39, "width_of_hyperbolic_range_eV": 0.0, "absorption_of_a_small_sphere_in_water_um2_per_um3": {"400 to 700 nm": 25, "700 to 1350 nm": 2.6}, "mean_interband_ε2_from_800_to_2500_nm": 56}, "ground_state": {"method": "r²SCAN", "program": "dft", "energy_above_hull_meV_per_atom": 0, "magnetic_order": "none"}, "notes_on_the_results": {"notes": ["The free electrons' plasma energy is 5.45 eV (5.7 across c and 4.8 along c). The plasmon is given for light polarised across c, where the crystal conducts best. That polarisation's ε₁ first rises through zero at 6.92 eV, but with an ε₂ of 3.2 that is too damped to count as a plasmon. With such a loss a zero counts only if its width is under a fifth of its energy, and this one's width is more than that energy. That polarisation has no plasmon up to 22 eV.", "For light polarised across c, the ε₂ of the transitions between bands is already over 1 at 0.3 eV, the lowest energy that is looked at, so no onset is given.", "The absorption of a small sphere of it in water has no strong, clear peak between 0.5 and 5 eV, but rises to 98 μm² per μm³ by 5 eV. The sphere's plasmon needs ε₁ near −3.5 and a small ε₂.", "From 6.88 eV to 7.13 eV, ε₁ is negative for one polarisation and positive for another, and that is the widest of several such stretches. But to count as hyperbolic it has to be larger in size than ε₂ in both, and no such range is 0.05 eV wide. Within that stretch it comes nearest at 7.04 eV, where ε is 0.05 + 3.1i across c and −0.02 + 2.9i along c."]}, "run_times": {"this_property": ["r²SCAN single point with independent-particle optics (13 atoms, 320 k-points, 80-point k-mesh for the optics, 191 bands, k·p interpolation between the k-points): 2.6 min on 4 vCPUs (Intel Xeon)."]}}